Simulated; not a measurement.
{"formula": "CaI2", "space_group": "P-3m1", "property": "the gap in a hybrid made for molecules, with unscreened exchange at long range", "method": {"name": "a long-range corrected hybrid, starting from the crystal as relaxed in r²SCAN+rVV10", "program": "dft", "settings": {"hybrid": "CAM-B3LYP"}, "run_in": "CAM-B3LYP", "as_run": ["The DFT code calculated the crystal as relaxed in r²SCAN+rVV10, with no atom moved, in CAM-B3LYP, which has 19% exact exchange at short range and 65% at long range, with parameters fitted to molecules."], "in_general": "CAM-B3LYP (Yanai et al., 2004) and LC-ωPBE (Vydrov and Scuseria, 2006) lack a crystal's screening. Spin–orbit coupling and zero-point motion are left out. Allowing for those, in our tests CAM-B3LYP's gaps were 1 to 3 eV too wide in semiconductors and main-group oxides, and LC-ωPBE's 4 to 5, reaching 5 and 7 with partly filled d shells. CAM-B3LYP was within about 1 eV in alkali halides and alkaline-earth fluorides. The DFT code gives the levels and the moments. Our own scripts find the band edges, taking levels between the k-mesh's points from a like hybrid of shorter range.", "caveats": ["Spin–orbit coupling, which is left out, may narrow this gap. In our tests on 207 iodides, pooled over methods from PBE and r²SCAN to hybrids and G₀W₀, it took 0.2 eV off the gap in the median, and up to 0.5."]}, "notes": ["The DFT code calculated the crystal as relaxed in r²SCAN+rVV10, with no atom moved, in CAM-B3LYP, which has 19% exact exchange at short range and 65% at long range, with parameters fitted to molecules."], "structure": {"cell": {"a": 4.468, "c": 6.973}, "sites": [["Ca", "1a", 0, 0, 0], ["I", "2d", "1/3", "2/3", 0.2541]], "relaxed_in": "r²SCAN+rVV10", "starting_structure": "a calculated one from the Materials Project"}, "values": {"band_gap_by_CAM-B3LYP_in_eV": 7.4}, "notes_on_the_results": {"notes": ["Band gap (CAM-B3LYP): 7.40 eV, indirect, from Γ to M. The least direct gap is 7.94 eV, at Γ. Spin–orbit coupling, which is left out, may narrow this gap. In our tests on 207 iodides, pooled over methods from PBE and r²SCAN to hybrids and G₀W₀, it took 0.2 eV off the gap in the median, and up to 0.5. r²SCAN+rVV10's own gap is 3.90 eV, and its least direct gap is 4.68 eV."]}, "run_times": {"this_calculation": ["CAM-B3LYP single point (3 atoms, 75 k-points): 8 s on 16 vCPUs (AMD EPYC).", "The DFT code, double-range-separated hybrid single point with band energies (3 atoms, 75 k-points, bands at 4 k-points): 18 s on 16 vCPUs (Intel Xeon).", "Together these used 6.9 vCPU-minutes."]}}